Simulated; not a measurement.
{"formula": "MgInGaF6", "space_group": "P312", "property": "refractive index and optical absorption", "method": {"name": "r²SCAN by independent particles, moved to HSE06's gap, without excitons, local fields, phonons or spin–orbit coupling", "program": "dft", "known_error": "In our tests on 54 crystals with direct gaps over 1.2 eV, it missed the refractive index measured below the gap by 3% on average, while Abbe numbers were about a quarter too high, and absorption near the edge was often only half the measured."}, "notes": ["The onsets rest on HSE06's gap, which is too narrow in such halides, and leave out excitons, which lower a real edge and so take back part of that error. In our tests on five, that gap lay from 1.5 eV under the measured edge of absorption to 0.3 above it.", "The remaining notes are on the crystal's structure and ground state.", "The gap of a halide in r²SCAN is typically 25 to 35% too narrow, by our tests."], "values": {"refractive_index_at_long_wavelengths": 1.57, "electronic_permittivity": 2.47, "refractive_index_at_589_nm": 1.6, "refractive_index_at_589_nm_by_polarisation": {"across c": 1.61, "along c": 1.59}, "birefringence_at_long_wavelengths": 0.014, "birefringence_at_589_nm": 0.02, "abbe_number": 25, "onset_of_direct_absorption_at_1_per_μm_eV": 5.06, "onset_above_band_gap_eV": 0.22, "onset_of_direct_absorption_at_10_per_μm_eV": 5.09, "direct_absorption_at_589_nm_per_μm": 0, "efficiency_of_an_ideal_solar_cell_0.5_μm_thick_by_direct_absorption_percent": 0.0}, "structure": {"cell": {"a": 5.213, "c": 5.99}, "sites": [["Mg", "1a", 0, 0, 0], ["In", "1d", "1/3", "2/3", 0.5], ["Ga", "1e", "2/3", "1/3", 0], ["F", "6l", 0.3464, 0.0515, 0.823]], "relaxed_in": "r²SCAN", "starting_structure": "a calculated one from the Alexandria database"}, "ground_state": {"method": "r²SCAN", "program": "dft", "energy_above_hull_meV_per_atom": 34, "magnetic_order": "none"}, "notes_on_the_results": {"notes": ["Every transition is moved up by 0.72 eV, which makes the least direct gap 5.06 eV, as in HSE06. The band gap in HSE06 is 4.84 eV, and without phonons nothing is absorbed between the two.", "The transition across r²SCAN's least direct gap, at M, is allowed: its Kane energy 2|p|²/m is 2.69 eV, as a mean over polarisations (4.0 across c and 0.00 along c).", "The polarisations' onsets lie close together: their spread, from where one reaches 1 per μm to where all do, is 0.05 eV.", "Up to 12 eV, the mean ε₂, smoothed, has peaks of 3.5 at 5.7 eV, 2.2 at 7.1 eV, 1.3 at 9.0 eV and 1.2 at 10.3 eV."]}, "run_times": {"this_property": ["HSE06 single point with band energies (9 atoms, 4×4×4 k-mesh, bands at 1 k-point): 16 s on 16 vCPUs (AMD EPYC).", "r²SCAN single point with independent-particle optics, 2 runs (9 atoms, 150 k-points): 12 s (1 k-point for the optics, 17 empty bands) and 8.0 min (30 empty bands) on 4 vCPUs (AMD EPYC).", "Together these used 37 vCPU-minutes."]}}